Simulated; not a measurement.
{"formula": "NaV3F10", "space_group": "C2/c", "property": "orbital make-up of the electronic states", "method": {"name": "r²SCAN+U (U = 1 eV on V), with Löwdin's projections of the states", "program": "our DFT code", "known_error": "In our tests on eleven compounds of Cr to Ni, VASP's U, which acts on other orbitals than our DFT code's, gave the d states 1 to 9 points more of the valence edge, in one made the lowest empty state another band's, and moved the d states' centre up by up to 0.4 eV and the anion's p down by up to 0.6 in the five where those were compared, while another choice of orbitals often changes a share by 10 to 60% of itself."}, "notes": ["Our DFT code projects the states on free atoms' orbitals, made orthogonal by Löwdin's method, and our own script averages over energy, so counts and shares are approximate.", "A shell's centre is the mean energy of the middle 80% of its filled states, over all its element's atoms, and its marks are the means around their 10% and 90% points. Its count includes its share of the bonds, so a formally empty shell has one too.", "What a shell has below the lowest energy that is counted, as in the 2s bands of N, O and F, is left out, so its count can be short.", "Energies are from the valence-band top, and states are counted down to −12 eV. A shell may have gaps between its marks, so its centre is a mean and needn't be a level. Weight in a distant band can pull a mark far out, and the centre too.", "The U lowers the filled states of the shell that it acts on and raises the empty ones, so these figures depend on its size.", "The shares of the highest filled and the lowest empty state are means over any states that are degenerate with them. Those within 0.3 eV can differ, since a flatter band nearby can outweigh that state.", "The rest of the states lies in shells that aren't named, such as most elements' outer s, or in no orbital, as between the atoms. Most metals' empty p shells aren't projected on, so their neighbours' counts and shares take in part of that weight.", "The remaining notes are on the crystal's structure and ground state.", "In our tests on five chlorides and bromides, the gap in r²SCAN with a U was up to 1.5 eV too narrow. We have tested no fluoride, whose gap may be several eV too narrow.", "r²SCAN+U can choose the wrong magnetic order, or give one to a crystal that really has none.", "With a U, an order of the d orbitals can distort a crystal far more than it really does."], "caution": "The crystal's structure or ground state is in some doubt; see the notes after the results.", "structure": {"cell": {"a": 7.471, "b": 15.676, "c": 7.473, "beta": 119.98}, "sites": [["Na", "4e", 0, 0.1239, 0.25], ["V", "4e", 0, 0.3744, 0.25], ["V", "4e", 0, 0.6235, 0.25], ["V", "4e", 0, 0.8729, 0.25], ["F", "4e", 0, 0.2587, 0.25], ["F", "4e", 0, 0.5011, 0.25], ["F", "4e", 0, 0.7468, 0.25], ["F", "4e", 0, 0.989, 0.25], ["F", "8f", 0.0899, 0.3797, 0.5406], ["F", "8f", 0.1984, 0.1281, 0.6573], ["F", "8f", 0.2117, 0.1274, 0.0511]], "relaxed_in": "r²SCAN+U (U = 1 eV on V)", "starting_structure": "a calculated one from the Alexandria database"}, "values": {"filled_shells": {"V 3d": {"electrons_per_atom": 2.9, "centre_eV": -2.54, "lower_mark_eV": -6.6, "upper_mark_eV": -0.1}, "F 2p": {"electrons_per_atom": 5.6, "centre_eV": -5.05, "lower_mark_eV": -6.7, "upper_mark_eV": -3.6}}, "shares_within_0.3_eV_of_the_valence_band_top_percent": {"V 3d": 80, "F 2p": 18, "the rest": 2}, "shares_within_0.3_eV_of_the_conduction_band_bottom_percent": {"V 3d": 86, "F 2p": 13, "the rest": 2}, "shares_of_the_highest_filled_state_percent": {"V 3d": 78, "F 2p": 21, "the rest": 1}, "shares_of_the_lowest_empty_state_percent": {"V 3d": 87, "F 2p": 12, "the rest": 2}, "other_spins_edge_below_the_valence_band_top_eV": 3.26, "other_spins_edge_above_the_conduction_band_bottom_eV": 1.32, "top_and_bottom_have_opposite_spins": false}, "ground_state": {"method": "r²SCAN+U", "program": "our DFT code", "energy_above_hull_meV_per_atom": 8, "magnetic_order": "ferromagnetic"}, "notes_on_the_results": {"notes": ["The remaining notes are on the crystal's structure and ground state.", "The crystal's relaxation began in space group Fddd with 28 atoms in the primitive cell, and didn't keep that symmetry.", "The electrons with a U may settle in several states, and this is the lowest that a search found in this cell."]}, "run_times": {"this_property": ["Our DFT code, r²SCAN+U single point with density of states (28 atoms, 100 k-points, 900-point k-mesh for the density of states, spin-polarised): 1.9 min on 16 vCPUs (AMD EPYC)."]}}